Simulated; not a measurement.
{"material": "amorphous Ta₄₄Si₃₇Hf₁₉ oxide", "nominal_atomic_percent": {"Hf": 5.9, "O": 68.94, "Si": 11.49, "Ta": 13.66}, "how_its_cells_were_made": "The learned potential PET-MAD-S 1.6 cooled 6 melts of about 102 atoms (starting temperature 4400 to 4500 K) at 97 to 99 K/ps, with its pressure corrected to DFT's, to 45% of their starting temperature, and then to 300 K in a few ps. VASP, in r²SCAN+rVV10 without spin, then relaxed each glass's atoms and volume at 0 K. Springs kept the hot anions from pairing. So fast a quench leaves more disorder than a real glass has, and the composition may really crystallise or unmix.", "cells": 6, "density": {"method": "The volume that VASP's r²SCAN+rVV10 gave after the learned potential's quench.", "known_error": "It was 4% from the measured density (root mean square) in 45 oxide glasses and dense films.", "g_per_cm3": 5.89}, "thermal_conductivity": {"method": "Calculated by the harmonic theory of Allen and Feldman, in r²SCAN+rVV10 without spin, by our plane-wave PAW DFT code. That relaxed each cell's atoms again at its volume, to 0.003 eV/Å, and found its force constants by perturbation theory, at 500 eV and Γ. They were interpolated to 4×4×4 wavevectors, with the long-ranged forces of the Born charges. A mode's diffusivity sums its couplings to the others by the heat flux, and we gave that sum's delta function a Gaussian's standard deviation of 1.1 to 1.3 meV, which is four spacings of the lower half of the modes. The modes have Bose–Einstein statistics, and the structure is frozen at every temperature. Anharmonicity, the long free paths of sound waves, any electrons' heat and a film's interfaces are left out.", "known_error": "It usually reads low, and it failed its check on films. For about 55 bulk oxide glasses at room temperature, it gave a median 0.8 of the measured value, and 0.65 to 1.1 for eight in ten. About a quarter of those were measured as diffusivities, which we multiplied by our own heat capacities. For 19 oxide and nitride films the median was 0.8 too, but that range was 0.5 to 1.6, and it predicted the changes between one laboratory's films no better than assuming none. In–Zn and In–Ga–Zn oxides read 0.45 to 0.75, and no oxide of Hf or Zr could be checked. Other temperatures are nearly unchecked, and the cold values can be much lower still, as Si₃N₄'s was at 100 K.", "numerical_tests": "In tests on three to fourteen oxide cells each, other k-points, a higher cutoff or HSE06 moved the value at 300 K by under 2%. Twice the atoms moved Al₂O₃'s by 2%, and SiO₂'s by −1 ± 8%. VASP's force constants, with our own sum, agreed within 3% in two cells.", "cautions": ["Some of these results are doubtful; see the notes after them."], "at_300_k_w_per_m_k": 0.603, "its_standard_error_over_the_cells": 0.01, "by_cell_at_300_k_w_per_m_k": {"1": 0.591, "2": 0.653, "3": 0.602, "4": 0.558, "5": 0.599, "6": 0.618}, "thermal_diffusivity_at_300_k_mm2_per_s": 0.296, "by_temperature_w_per_m_k": {"100 K": 0.325, "150 K": 0.429, "200 K": 0.503, "250 K": 0.56, "300 K": 0.603, "400 K": 0.664, "500 K": 0.702, "600 K": 0.726}, "notes_on_the_results": {"cautions": ["In cell 5, some interpolated modes away from Γ are imaginary, and are left out."]}}, "minimum_thermal_conductivity": {"method": "Cahill and Pohl's formula, for comparison, with the speeds of sound from Voigt's averages of VASP's r²SCAN+rVV10 elastic constants. For those a learned potential proposed how the ions follow a strain.", "known_error": "For about 75 oxides and nitrides, the value at 300 K was a median 1.0 times the measured one, and 0.7 to 1.6 for eight in ten. Such cells' Young's moduli average about a fifth under the measured ones, so the speeds are probably a tenth low.", "longitudinal_and_transverse_speeds_km_per_s": [4.24, 2.42], "at_300_k_w_per_m_k": 0.81, "at_high_temperature_w_per_m_k": 0.87}, "thermodynamics": {"method": "Our harmonic sums over the same r²SCAN+rVV10 modes of our DFT code, at constant volume.", "known_error": "They weren't checked against measurements. They leave out anharmonicity, expansion, the glass transition and the configurational entropy.", "heat_capacity_j_per_g_k": {"100 K": 0.145, "150 K": 0.214, "200 K": 0.269, "250 K": 0.312, "300 K": 0.347, "400 K": 0.395, "500 K": 0.426, "600 K": 0.445}, "vibrational_entropy_at_300_k_j_per_k_and_mole_of_atoms": 18.4, "zero_point_energy_mev_per_atom": 82.3}, "vibrations": {"method": "Our sums over the same harmonic r²SCAN+rVV10 modes and Allen–Feldman diffusivities of our DFT code, with the cells pooled. A participation ratio is 1 where all atoms share a mode's energy equally.", "known_error": "They weren't checked against measurements. In four cells of various glasses, VASP's wavenumbers agreed within about 5 cm⁻¹ (root mean square). So small a cell describes the lowest band poorly, and overstates a localised mode's participation ratio.", "columns": ["per cent of the modes", "their mean diffusivity in mm²/s", "per cent of the conductivity at 300 K", "their mean participation ratio at Γ", "per cent of the infrared intensity at Γ, by the Born charges of every cell"], "by_wavenumber_per_cm": {"0 to 100": [9.9, 0.532, 25.6, 0.23, 0.4], "100 to 200": [15.6, 0.349, 25.7, 0.36, 2.9], "200 to 300": [14.4, 0.277, 17.4, 0.38, 7.2], "300 to 400": [13.5, 0.234, 12.3, 0.34, 8.6], "400 to 500": [10.7, 0.183, 6.7, 0.28, 10.1], "500 to 600": [7.9, 0.15, 3.4, 0.19, 9.9], "600 to 700": [6.6, 0.175, 2.7, 0.16, 14.4], "700 to 800": [5.5, 0.244, 2.5, 0.18, 14.4], "800 to 900": [4.3, 0.253, 1.6, 0.17, 9.4], "900 to 1000": [5.0, 0.201, 1.1, 0.16, 10.2], "1000 to 1100": [4.7, 0.207, 0.8, 0.13, 8.5], "1100 to 1200": [1.7, 0.17, 0.2, 0.06, 3.5], "1200 to 1300": [0.1, 0.136, 0.0, 0.02, 0.4]}}, "dielectric_response": {"method": "Perturbation theory in r²SCAN+rVV10 by our DFT code, on a shifted 2×2×2 mesh, with the ions' part from the harmonic modes at Γ. One soft mode can dominate that part in a cell, so these are medians over every cell.", "known_error": "These weren't themselves checked against measurements. In 356 oxide cells both constants were a median 2% above those of a method in VASP, whose static constant erred by about 25% against measured oxides. That one was 1.6 to 1.8 times too high for five of nine films with much La or Zr, and only 0.4 to 0.6 of the four highest measured constants, those of Nb₂O₅, SrTa₂O₆, LaLuO₃ and a bismuth borate.", "electronic_dielectric_constant": 3.43, "static_dielectric_constant": 11.4, "mean_born_charges_e": {"Hf": 4.93, "O": -2.13, "Si": 3.68, "Ta": 5.61}}, "run_times": ["r²SCAN+rVV10 relaxation, perturbation theory with a field and Allen–Feldman sums in our DFT code, 6 runs (100 to 103 atoms): 571 to 715 s each on 16 vCPUs (AMD EPYC)."]}